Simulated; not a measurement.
{"formula": "SrYNi2P2", "space_group": "P6_3/mmc", "property": "Bader charges", "method": {"name": "r²SCAN, with Bader's analysis of the density", "program": "our DFT code", "known_error": "In our tests on over 100 crystals, our DFT code's and VASP's mean charges of an element differed by 0.01 e in the median, and by about 0.3 e at most, in perchlorates, where our DFT code's match a calculation with all the electrons."}, "notes": ["A Bader charge is not an oxidation state: in a salt it's usually smaller, and in an alloy it also counts how the atoms share the space.", "Our own script averages the atoms' charges, and gives any maximum of the density on a bond between two like atoms of a non-metal or metalloid to those atoms.", "Electrons between the atoms, as in an electride, count as an atom's unless the density has a maximum there."], "values": {"mean_charges_e": {"Sr": 1.37, "Y": 1.8, "Ni": -0.36, "P": -1.23}, "mean_basin_volumes_Å3": {"Sr": 18.2, "Y": 14.4, "Ni": 16.0, "P": 22.5}}, "structure": {"cell": {"a": 3.897, "c": 16.687}, "sites": [["Sr", "2b", 0, 0, 0.25], ["Y", "2a", 0, 0, 0], ["Ni", "4f", "1/3", "2/3", 0.115], ["P", "4f", "1/3", "2/3", 0.6152]], "relaxed_in": "r²SCAN", "starting_structure": "a calculated one, made by putting other elements into a structure from the Materials Project or the Crystallography Open Database and relaxing it with the learned potential PET-OMat"}, "ground_state": {"method": "r²SCAN", "program": "our DFT code", "energy_above_hull_meV_per_atom": 14, "magnetic_order": "none"}, "run_times": {"this_property": ["Our DFT code, r²SCAN single point with Bader charges (12 atoms, 507 k-points): 30 s on 4 vCPUs (Intel Xeon)."]}}